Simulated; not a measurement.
{"formula": "K7NbP4", "space_group": "Pmn2_1", "property": "spin–orbit splittings at the band edges", "method": {"name": "r²SCAN with spin–orbit coupling", "program": "dft", "known_error": "In our tests on 11 semiconductors with no atom heavier than tellurium, r²SCAN's split-off energies were typically 5% under the measured ones (in Carrier and Wei, arXiv:cond-mat/0403409), while its gaps are usually too narrow, and its spin splittings have had only one test against measurement (Sakano et al., arXiv:1205.3005)."}, "notes": ["The bands, and so the gap, were made self-consistent with spin–orbit coupling, with no atom moved.", "Coordinates of k are in the reciprocal axes of the conventional cell.", "The remaining notes are on the crystal's structure and ground state.", "The gap in r²SCAN+rVV10 is typically 20 to 30% too narrow, by our tests."], "structure": {"cell": {"a": 9.914, "b": 8.924, "c": 8.06}, "sites": [["K", "2a", 0, 0.0413, 0], ["K", "2a", 0, 0.3434, 0.206], ["K", "2a", 0, 0.9097, 0.4717], ["K", "4b", 0.2089, 0.5354, 0.4921], ["K", "4b", 0.2141, 0.1669, 0.6624], ["Nb", "2a", 0, 0.6781, 0.8679], ["P", "2a", 0, 0.4162, 0.7902], ["P", "2a", 0, 0.6862, 0.1651], ["P", "4b", 0.2031, 0.8095, 0.7733]], "relaxed_in": "r²SCAN+rVV10", "starting_structure": "a guess, made by putting other elements into another crystal's structure, and relaxing or resizing it with learned potentials"}, "values": {"r²SCAN_gap_without_the_coupling_eV": 1.73, "r²SCAN_gap_with_the_coupling_eV": 1.72, "valence_top_at": "zone-boundary point k = (0, 0.5, 0)", "conduction_bottom_at": "zone-boundary point k = (0.5, 0.5, 0.5)", "valence_spin_splitting_meV": 0, "valence_spin_splitting_coefficient_α_eV_Å": "under 0.05", "conduction_spin_splitting_meV": 0, "conduction_spin_splitting_coefficient_α_eV_Å": "under 0.05"}, "ground_state": {"method": "r²SCAN+rVV10", "program": "dft", "energy_above_hull_meV_per_atom": 0, "magnetic_order": "none"}, "notes_on_the_results": {"notes": ["Without the coupling, neither edge is a threefold level that lies clear of the other bands, so no split-off energy is given.", "Spins at the valence edge: the band's two branches lie within 1 meV of each other. Near the zone-boundary point k = (0, 0.5, 0) they have no splitting that is linear in k, or one with a coefficient under 0.05 eV Å. The fit gives about 0.008, which is too small to be resolved here.", "Spins at the conduction edge: the band's two branches lie within 1 meV of each other. Near the zone-boundary point k = (0.5, 0.5, 0.5) they have no splitting that is linear in k, or one with a coefficient under 0.05 eV Å. The fit gives about 0.018, which is too small to be resolved here."]}, "run_times": {"this_property": ["r²SCAN single point (24 atoms, 3×3×3 k-mesh): 12 s on 4 vCPUs (AMD EPYC).", "r²SCAN single point (24 atoms, 54 k-points): 15 s on 16 vCPUs (Intel Xeon).", "r²SCAN single point with band energies, 3 runs (24 atoms, 3×3×3 k-mesh): from 13 s (bands at 10 k-points) to 37 s (bands at 48 k-points) on 16 vCPUs (Intel Xeon), summing to 73 s.", "r²SCAN+SOC single point with band energies (24 atoms, 3×3×3 k-mesh, with a search for the band edges over many further k-points): 3.5 min on 16 vCPUs (Intel Xeon).", "Together these used 80 vCPU-minutes."]}}